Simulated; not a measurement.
{"formula": "LaYSi", "space_group": "P4/nmm", "property": "relaxed structure and formation energy", "method": {"name": "r²SCAN", "program": "dft", "known_error": "On alloys and other crystals with few anions or none in our tests, it missed measured formation enthalpies by 0.05 eV per atom and volumes by 1.5% on average. Its competing phases and elements may have used any of our builds. Put on one zero, their energies agreed within 0.13 meV per atom in nine of ten, but about one magnetic run in fifty ended in another state."}, "notes": ["A learned potential took the relaxation's first steps, and DFT finished it. No distortion of lower symmetry was looked for, except any that an order of spins or orbitals brings, so the crystal may be unstable against one.", "The hull is built from a list of measured and predicted phases of these elements, in the same method. Most of those were relaxed by a learned potential and then loosely by DFT, which in a few left the potential's cell as it was.", "In our tests the cohesive energies of 22 transition metals missed by 0.4 eV per atom on average, and a compound carries its elements' errors in proportion.", "The states at the Fermi level are averaged over about 0.1 eV.", "The formation energy is relative to double hcp La, hcp Y (ferromagnetic in r²SCAN, unlike the real metal; the moments lower that metal by about 40 meV per Y atom) and diamond Si.", "r²SCAN can give a metal moments that are too large, or that the real one lacks, and can choose the wrong order."], "values": {"formation_energy_eV_per_atom": -0.613, "energy_above_hull_meV_per_atom": 47, "cohesive_energy_eV_per_atom": 4.85, "band_gap_eV": 0.0, "states_at_fermi_level_per_eV_per_atom": 0.53, "unenhanced_sommerfeld_coefficient_mJ_per_K2_per_mol_of_atoms": 1.25, "density_g_per_cm3": 5.0, "volume_Å3_per_atom": 28.31, "magnetic_order": "ferromagnetic", "kind_of_order_is_decided_in_this_method": true, "net_moment_μB_per_formula_unit": 1.68, "dimensions_of_bonding": 3, "is_polar": false, "nearest_neighbours_Å": {"Y–Si": 3.03, "La–Si": 3.21}, "neighbours": {"La": "5 Si (1 at 3.21 and 4 at 3.37 Å), 4 Y at 3.76 Å and 4 La at 3.91 Å", "Y": "4 Si at 3.03 Å, 4 Y at 3.22 Å and 4 La at 3.76 Å", "Si": "4 Y at 3.03 Å and 5 La (1 at 3.21 and 4 at 3.37 Å)"}, "lowest_mixture_of_other_formulas": [{"formula": "La2YSi2", "space_group": "P4/mbm", "share_of_atoms": 0.476, "formation_energy_eV_per_atom": -0.759, "structure_is_by_analogy": true}, {"formula": "Y5Si3", "space_group": "P6_3/mcm", "share_of_atoms": 0.381, "formation_energy_eV_per_atom": -0.784, "structure_is_from": "the Materials Project"}, {"formula": "La", "share_of_atoms": 0.143}], "energy_above_that_mixture_meV_per_atom": 47}, "structure": {"origin_choice": 2, "cell": {"a": 4.552, "c": 8.198}, "sites": [["La", "2c", 0.25, 0.25, 0.3647], ["Y", "2a", 0.75, 0.25, 0], ["Si", "2c", 0.25, 0.25, 0.7564]], "relaxed_in": "r²SCAN", "before_relaxation": {"source": "a calculated one from the Alexandria database", "space_group": "P4/nmm", "origin_choice": 2, "cell": {"a": 4.527, "c": 8.174}, "sites": [["La", "2c", 0.25, 0.25, 0.3615], ["Y", "2a", 0.75, 0.25, 0], ["Si", "2c", 0.25, 0.25, 0.752]]}}, "notes_on_the_results": {"notes": ["Another structure of this formula, one built by analogy with a form of LaScSi, in space group I4/mmm, lies 12 meV per atom below the crystal. That structure has a formation energy of −0.625 eV per atom and 28.3 Å³ per atom, and is listed with 6 atoms in its primitive cell. On its own mesh of k-points, that structure's gap is zero in r²SCAN."]}, "run_times": {"relaxation_and_ground_state": ["The learned potential PET-MAD, first guess at the structure, which DFT may not use (6 atoms): 8 s on 4 vCPUs (AMD EPYC).", "r²SCAN single point, 10 runs: from 8 s (6 atoms, 294 k-points, light settings) to 44 s (6 atoms, 294 k-points, spin-polarised, light settings) on 4 vCPUs (Intel Xeon), summing to 3.3 min.", "r²SCAN single point, 7 runs (12 atoms, spin-polarised): from 16 s to 38 s (both of those: 144 k-points, light settings) on 16 vCPUs (Intel Xeon), summing to 3.0 min.", "r²SCAN relaxation, 2 runs (spin-polarised): 11 s (6 atoms, 216 k-points, 6 steps) and 49 s (12 atoms, 128 k-points, 4 steps) on 16 vCPUs (Intel Xeon).", "r²SCAN single point with band energies (6 atoms, 512 k-points, bands at 144 k-points, spin-polarised): 15 s on 16 vCPUs (Intel Xeon).", "Together these used 82 vCPU-minutes."]}}